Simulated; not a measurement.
{"formula": "C22H16N2", "space_group": "P-1", "property": "band gap under pressure", "method": {"name": "r²SCAN+rVV10, from cells of slightly less and more volume with the shape and atoms relaxed, at 0 K", "program": "dft", "known_error": "In our tests of r²SCAN on nine mostly stiff crystals without moments, the gap's dE/d ln V was on average 1.0 eV from the measured one and its dE/dP 7 meV per GPa, though a soft crystal's error per GPa can be many times that."}, "notes": ["Its molecules, chains or layers are only weakly bound to one another, so the modulus, and any slope per GPa, is rough.", "The remaining notes are on the crystal's structure and ground state.", "In a crystal of molecules, the gap in r²SCAN+rVV10 was typically 35 to 45% narrower than by G₀W₀ in our tests."], "caution": "Some of these results are doubtful; see the notes after them.", "values": {"gap_slope_with_pressure_meV_per_GPa": -138, "gap_slope_with_log_volume_eV": 1.45, "least_direct_gap_slope_with_log_volume_eV": 0.87, "hydrostatic_bulk_modulus_GPa": 10.5}, "structure": {"cell": {"a": 5.986, "b": 8.088, "c": 9.213, "alpha": 95.41, "beta": 108.49, "gamma": 107.43}, "sites": [["C", "2i", 0.0046, 0.0476, 0.4443], ["C", "2i", 0.0649, 0.7143, 0.693], ["C", "2i", 0.1186, 0.8232, 0.5901], ["C", "2i", 0.1284, 0.8884, 0.0634], ["C", "2i", 0.1349, 0.1676, 0.9868], ["C", "2i", 0.1809, 0.5899, 0.7245], ["C", "2i", 0.2609, 0.058, 0.0494], ["C", "2i", 0.2585, 0.7751, 0.1246], ["C", "2i", 0.2903, 0.7984, 0.5242], ["C", "2i", 0.37, 0.6787, 0.1767], ["C", "2i", 0.3975, 0.6718, 0.5639], ["H", "2i", 0.0685, 0.2749, 0.2534], ["H", "2i", 0.1117, 0.0305, 0.3719], ["H", "2i", 0.1376, 0.504, 0.8031], ["H", "2i", 0.2401, 0.2984, 0.9777], ["H", "2i", 0.3385, 0.8738, 0.4408], ["H", "2i", 0.4639, 0.1027, 0.0883], ["H", "2i", 0.4683, 0.5946, 0.2298], ["H", "2i", 0.5294, 0.6509, 0.5122], ["N", "2i", 0.3469, 0.5681, 0.6629]], "relaxed_in": "r²SCAN+rVV10", "starting_structure": "a measured one from the Crystallography Open Database"}, "ground_state": {"method": "r²SCAN+rVV10", "program": "dft", "energy_above_hull_meV_per_atom": 296, "band_gap_eV": 2.37, "magnetic_order": "none"}, "notes_on_the_results": {"notes": ["With 2% less and more volume (steps of 0.02 in ln V), and the shape and atoms relaxed, the pressure changes by +0.23 and −0.20 GPa, which is a bulk modulus of 10.5 GPa. Each 1% of volume changes a by 0.14%, b by 0.26% and c by 0.46%, and the angles too.", "The r²SCAN+rVV10 gap changes by −30 meV when squeezed and by +28 meV when stretched, so dE/d ln V is 1.45 eV and dE/dP is −137.6 meV per GPa.", "The least direct gap changes by −18 meV when squeezed and by +16 meV when stretched, so its dE/d ln V is 0.87 eV and its dE/dP is −82.7 meV per GPa.", "A slope of under 1 eV in the volume is within the method's error, so even its sign is unsure.", "The remaining notes are on the crystal's structure and ground state.", "Its volume ends 6% smaller than in the measured structure from which it began. The calculation leaves out thermal and zero-point expansion."]}, "run_times": {"this_property": ["r²SCAN+rVV10 relaxation in a fixed cell, 11 runs (40 atoms, 112 k-points): from 10 s (1 step) to 60 s (8 steps) on 16 vCPUs, summing to 6.0 min.", "r²SCAN+rVV10 single point with band energies, 3 runs (40 atoms, 24 k-points, bands at 77 k-points): 7 to 9 s each on 16 vCPUs (AMD EPYC), summing to 24 s.", "Together these used 1.7 vCPU-hours."]}}